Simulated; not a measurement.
{"formula": "Mn2Co2IrPtGa2", "space_group": "P-4m2", "property": "orbital make-up of the electronic states", "method": {"name": "r²SCAN, with Löwdin's projections of the states", "program": "our DFT code", "known_error": "In our tests on 61 crystals, our DFT code and VASP agreed within 0.05 eV on a centre and 1 point on a share nine times in ten, but another choice of orbitals often changes a share by 10 to 60% of itself, and typically moves a centre by 0.1 eV, or by 0.3 for an early metal's d and 0.7 for a metal's p."}, "notes": ["Our DFT code projects the states on free atoms' orbitals, made orthogonal by Löwdin's method, and our own script averages over energy, so counts and shares are approximate.", "A shell's centre is the mean energy of the middle 80% of its filled states, over all its element's atoms, and its marks are the means around their 10% and 90% points. Its count includes its share of the bonds, so a formally empty shell has one too.", "Energies are from the Fermi level, and states are counted down to −12 eV, or −17 for Ga 4s and Ga 4p. A shell may have gaps between its marks, so its centre is a mean and needn't be a level. Weight in a distant band can pull a mark far out, and the centre too.", "Densities of states are of both spins, and are converged to about 5%, except beside narrow peaks and in dips. Those at the Fermi level are averaged over about 0.1 eV, so beside a steep edge they take in its tail.", "The rest of the states lies in shells that aren't named, such as most elements' outer s, or in no orbital, as between the atoms. Most metals' empty p shells aren't projected on, so their neighbours' counts and shares take in part of that weight.", "These states are calculated without spin–orbit coupling, which would split Ir 5d and Pt 5d.", "The remaining notes are on the crystal's structure and ground state.", "r²SCAN can give a metal moments that are too large, or that the real one lacks, and can choose the wrong order."], "values": {"filled_shells": {"Mn 3d": {"electrons_per_atom": 5.6, "centre_eV": -2.41, "lower_mark_eV": -4.7, "upper_mark_eV": -0.7}, "Co 3d": {"electrons_per_atom": 7.9, "centre_eV": -1.72, "lower_mark_eV": -3.8, "upper_mark_eV": -0.6}, "Ir 5d": {"electrons_per_atom": 8.1, "centre_eV": -3.09, "lower_mark_eV": -5.2, "upper_mark_eV": -0.9}, "Pt 5d": {"electrons_per_atom": 9.0, "centre_eV": -4.07, "lower_mark_eV": -5.8, "upper_mark_eV": -1.6}, "Ga 4s": {"electrons_per_atom": 1.2, "centre_eV": -7.6, "lower_mark_eV": -9.6, "upper_mark_eV": -2.5}, "Ga 4p": {"electrons_per_atom": 2.6, "centre_eV": -4.02, "lower_mark_eV": -6.8, "upper_mark_eV": -1.0}}, "states_at_the_fermi_level_per_eV_per_atom": 0.33, "mean_states_per_eV_per_atom_in_ranges_from_the_fermi_level": {"−1.5 to 0 eV": 1.21, "−0.3 to 0 eV": 0.46, "0 to 0.3 eV": 0.29, "0 to 1.5 eV": 0.22}, "shares_at_the_fermi_level_percent": {"Co 3d": 30, "Mn 3d": 27, "Ir 5d": 15, "Ga 4p": 12, "Pt 5d": 5, "Ga 4s": 2, "the rest": 11}, "states_at_the_fermi_level_per_eV_per_atom_of_its_element": {"Mn 3d": 0.35, "Co 3d": 0.39, "Ir 5d": 0.39, "Pt 5d": 0.13, "Ga 4s": 0.02, "Ga 4p": 0.15}}, "structure": {"cell": {"a": 4.207, "c": 5.925}, "sites": [["Mn", "2g", 0, 0.5, 0.2464], ["Co", "1a", 0, 0, 0], ["Co", "1c", 0.5, 0.5, 0.5], ["Ir", "1b", 0.5, 0.5, 0], ["Pt", "1d", 0, 0, 0.5], ["Ga", "2g", 0, 0.5, 0.7534]], "relaxed_in": "r²SCAN", "starting_structure": "a calculated one from the Open Quantum Materials Database"}, "ground_state": {"method": "r²SCAN", "program": "our DFT code", "energy_above_hull_meV_per_atom": 0, "magnetic_order": "ferromagnetic"}, "notes_on_the_results": {"notes": ["Within 1.5 eV of the Fermi level the density of states, per eV and atom and averaged over about 0.1 eV, is highest (2.03) at the lower end of that range. Within 1.5 eV of the Fermi level it is lowest (0.15) at +1.05 eV."]}, "run_times": {"this_property": ["Our DFT code, r²SCAN single point with density of states (8 atoms, 486 k-points, 2,816-point k-mesh for the density of states, spin-polarised): 54 s on 16 vCPUs (AMD EPYC)."]}}